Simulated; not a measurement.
{"formula": "K4HCl3", "space_group": "Cmmm", "property": "Bader charges", "method": {"name": "r²SCAN+rVV10, with Bader's analysis of the density", "program": "our DFT code", "known_error": "In our tests on over 100 crystals, our DFT code's and VASP's mean charges of an element differed by 0.01 e in the median, and by about 0.3 e at most, in perchlorates, where our DFT code's match a calculation with all the electrons."}, "notes": ["A Bader charge is not an oxidation state: in a salt it's usually smaller, and in an alloy it also counts how the atoms share the space.", "Our own script averages the atoms' charges, and gives any maximum of the density on a bond between two like atoms of a non-metal or metalloid to those atoms.", "The remaining notes are on the crystal's structure and ground state.", "The gap in r²SCAN+rVV10 is typically 20 to 30% too narrow, by our tests."], "structure": {"cell": {"a": 8.683, "b": 12.26, "c": 4.333}, "sites": [["K", "4g", 0.2624, 0, 0], ["K", "4j", 0, 0.2572, 0.5], ["H", "2c", 0.5, 0, 0.5], ["Cl", "2d", 0, 0, 0.5], ["Cl", "4e", 0.25, 0.25, 0]], "relaxed_in": "r²SCAN+rVV10", "starting_structure": "a calculated one from the Alexandria database"}, "values": {"mean_charges_e": {"K": 0.83, "H": -0.79, "Cl": -0.85}, "mean_basin_volumes_Å3": {"K": 22.3, "H": 25.9, "Cl": 38.6}}, "ground_state": {"method": "r²SCAN+rVV10", "program": "our DFT code", "energy_above_hull_meV_per_atom": 15, "magnetic_order": "none"}, "run_times": {"this_property": ["Our DFT code, r²SCAN+rVV10 single point with Bader charges (8 atoms, 180 k-points): 19 s on 4 vCPUs (Intel Xeon)."]}}